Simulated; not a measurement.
{"formula": "TiSnF6", "space_group": "Fm-3m", "property": "band gap under pressure", "method": {"name": "r²SCAN, from cells of slightly less and more volume with the shape and atoms relaxed, at 0 K", "program": "dft", "known_error": "In our tests of r²SCAN on nine mostly stiff crystals without moments, the gap's dE/d ln V was on average 1.0 eV from the measured one and its dE/dP 7 meV per GPa, though a soft crystal's error per GPa can be many times that."}, "notes": ["The slopes leave out spin–orbit coupling, which can change them.", "The remaining notes are on the crystal's structure and ground state.", "The gap of a halide in r²SCAN is typically 25 to 35% too narrow, by our tests."], "caution": "The crystal's structure or ground state is in some doubt; see the notes after the results.", "values": {"gap_slope_with_pressure_meV_per_GPa": -169, "gap_slope_with_log_volume_eV": 9.43, "least_direct_gap_slope_with_log_volume_eV": 9.43, "hydrostatic_bulk_modulus_GPa": 55.9}, "structure": {"cell": {"a": 8.523}, "sites": [["Ti", "4a", 0, 0, 0], ["Sn", "4b", 0.5, 0.5, 0.5], ["F", "24e", 0.22, 0, 0]], "relaxed_in": "r²SCAN", "starting_structure": "a calculated one, made by putting other elements into a structure from the Materials Project or the Crystallography Open Database and relaxing it with the learned potential PET-OMat"}, "ground_state": {"method": "r²SCAN", "program": "dft", "energy_above_hull_meV_per_atom": 49, "band_gap_eV": 2.79, "band_gap_with_spin_orbit_eV": 2.78, "magnetic_order": "none"}, "notes_on_the_results": {"notes": ["With 2% less and more volume (steps of 0.02 in ln V), and the shape and atoms relaxed, the pressure changes by +1.18 and −1.06 GPa, which is a bulk modulus of 55.9 GPa.", "The r²SCAN gap changes by −190 meV when squeezed and by +187 meV when stretched, so dE/d ln V is 9.43 eV and dE/dP is −168.7 meV per GPa.", "The gap stays direct, so the least direct gap has nearly the same slope.", "The remaining notes are on the crystal's structure and ground state.", "The crystal lies 49 meV per atom above another structure of this formula, one from our own calculations in space group P-1."]}, "run_times": {"this_property": ["r²SCAN relaxation in a fixed cell, 3 runs (8 atoms, 6×6×6 k-mesh): from 8 s (1 step) to 9 s (3 steps) on 4 vCPUs (AMD EPYC), summing to 26 s.", "r²SCAN single point with band energies, 3 runs (8 atoms, 4×4×4 k-mesh, bands at 22 k-points): 7 s each on 4 vCPUs (AMD EPYC), summing to 21 s.", "Together these used 3.1 vCPU-minutes."]}}